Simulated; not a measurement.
{"pair": "Hf–Ir", "atomic_numbers": [72, 77], "series": ["Short-range repulsion between Hf and another atom", "Short-range repulsion between Ir and another atom"], "about": "The energy of two neutral atoms as they're pushed together, over that of the separate atoms in the same method. It sets how an ion scatters and slows in plasma etching, sputtering and implantation. Each value is that of the lowest electronic state found with the nuclei at rest. A real collision can be too fast to stay in that state, and can eject electrons, and in a solid the neighbours change the last few eV.", "method": "All-electron calculations in PySCF, spin-unrestricted, with scalar relativity (spin-free X2C), Gaussian nuclei, density fitting and no spin–orbit coupling. The basis is Dyall's uncontracted all-electron triple-zeta one, to which we added even-tempered diffuse functions, and d and f functions in its gaps. It has no counterpoise correction. Of the functionals, r²SCAN is the main one, and only ωB97M-V has a term for dispersion.", "search": "At each distance r²SCAN searched the spins and the numbers of filled σ, π, δ and φ orbitals, in the like double-zeta basis, with real orbitals and the symmetry C2v. It moved one electron at a time, tried the neighbouring distances' configurations and orbitals, and tried opposite spins on the two atoms. The other methods ranked up to twelve of its configurations within 2 eV of its lowest, in that basis. Its own lowest few and each of theirs were then run in the triple-zeta basis, where each method gives its lowest. They all start from r²SCAN's orbitals, so they can miss a state that it puts higher or lacks, as where Hartree–Fock would part the two spins further, or slide into another of the same symmetry. No solution's stability was tested, so one may be a saddle point, and too high. For each free atom, up to eight within 2 eV were run in every method. A d-block atom was also run from every high-spin filling of its s and d orbitals, and of their hybrids. Under about 100 eV, Hartree–Fock then made a like search of its own for the pair, and gives the lower of its two results. MP2 and CCSD(T) weren't run on that search's states.", "formulas": "ZBL, Kr–C and Molière aren't calculations of this pair. They're the general screened Coulomb formulas that simulators of sputtering and implantation use, with the last two on Firsov's screening length, as in SDTrimSP's manual (Mutzke et al., report IPP 2019-02).", "numerical_checks": "A sample of 89 pairs was searched again, about twice as widely. Atoms with open d shells are the hardest to search, and there is one such atom in 39 of those pairs, and two in 14. Of the sample's 1845 distances, the second search was over 0.05 eV lower at 5 (at worst by 0.08 eV, for Mg–La at 2.2 Å, or 4% of its energy of 2.11 eV), and the first at 4 (at worst by 0.12 eV, for Br–Zr at 2 Å, or 7.1% of its energy of -1.67 eV). At 24 test geometries of 12 pairs, a much finer grid, exact integrals on the same density, and dropping fewer nearly dependent functions each moved r²SCAN's repulsion by at most 0.004 eV, and at most 0.7%.", "lab_check": "This sort of pair hasn't been checked against measurements, which we have only for pairs of noble gases. Pairs of noble gases missed our check against 26 curves of 14 pairs, which were fitted to the scattering of fast beams between 1954 and 1974, and mostly come from one review (Leonas, Sov. Phys. Usp. 15, 266 (1973)). At the middles of those curves, from 0.4 to 78 eV, r²SCAN's closest approach is off by a mean 5.4% (the mark was 5%, the signed mean is +3.7% and the worst 13%), CCSD(T)'s by 5.4% and the ZBL formula's by 9.7%. In its changes between pairs, of a mean 0.61 Å, r²SCAN is off by 21% (the mark was a third), with the right sign in 219 of the 222 over 0.1 Å.", "doubts": ["All the methods lack spin–orbit coupling, which is strong in Hf and Ir. In rough tests of six pairs with W, Pt, Pb or Bi (smeared r²SCAN without spin, in the double-zeta basis), it raised the repulsion by 8 to 48% at 2 to 5 eV, and moved it by up to 5% near 35 eV, and by at most 0.6% over 200 eV. So the last few eV are probably too low, and the free atom's spin needn't be the real one's."], "free_atoms_in_r²SCAN": {"Hf": {"spin": 2, "highest_filled_level_eV": -3.78}, "Ir": {"spin": 3, "highest_filled_level_eV": -5.71}}, "energies_eV": [{"distance_Å": 0.45, "r²SCAN": 7333.1, "LDA": 7316.1, "PBE0": 7328.5, "ωB97M-V": 7332.6, "Hartree–Fock": 7335.9, "ZBL": 8622.4, "Kr–C": 7107.9, "Molière": 9106.3}, {"distance_Å": 0.5, "r²SCAN": 5154.0, "LDA": 5140.5, "PBE0": 5150.2, "ωB97M-V": 5153.5, "Hartree–Fock": 5153.4, "ZBL": 6178.0, "Kr–C": 5011.6, "Molière": 6602.6}, {"distance_Å": 0.6, "r²SCAN": 2602.8, "LDA": 2593.6, "PBE0": 2600.5, "ωB97M-V": 2602.9, "Hartree–Fock": 2601.0, "ZBL": 3344.0, "Kr–C": 2628.5, "Molière": 3580.9}, {"distance_Å": 0.7, "r²SCAN": 1405.5, "LDA": 1398.8, "PBE0": 1404.4, "ωB97M-V": 1406.2, "Hartree–Fock": 1405.4, "ZBL": 1908.7, "Kr–C": 1453.1, "Molière": 2000.3}, {"distance_Å": 0.8, "r²SCAN": 793.3, "LDA": 788.1, "PBE0": 792.8, "ωB97M-V": 794.3, "Hartree–Fock": 795.0, "ZBL": 1134.0, "Kr–C": 833.3, "Molière": 1141.0}, {"distance_Å": 0.9, "r²SCAN": 458.9, "LDA": 454.6, "PBE0": 458.9, "ωB97M-V": 460.0, "Hartree–Fock": 461.8, "ZBL": 695.9, "Kr–C": 490.4, "Molière": 661.3}, {"distance_Å": 1.0, "r²SCAN": 270.6, "LDA": 266.9, "PBE0": 270.8, "ωB97M-V": 271.7, "Hartree–Fock": 274.3, "ZBL": 439.0, "Kr–C": 294.1, "Molière": 388.1}, {"distance_Å": 1.1, "r²SCAN": 161.2, "LDA": 158.0, "PBE0": 161.6, "ωB97M-V": 162.4, "Hartree–Fock": 165.5, "ZBL": 283.8, "Kr–C": 178.8, "Molière": 230.0}, {"distance_Å": 1.2, "r²SCAN": 95.82, "LDA": 92.79, "PBE0": 96.18, "ωB97M-V": 96.9, "Hartree–Fock": 100.4, "ZBL": 187.5, "Kr–C": 109.9, "Molière": 137.5}, {"distance_Å": 1.3, "r²SCAN": 55.7, "LDA": 52.78, "PBE0": 56.04, "ωB97M-V": 56.75, "Hartree–Fock": 60.71, "ZBL": 126.4, "Kr–C": 68.1, "Molière": 82.75}, {"distance_Å": 1.4, "r²SCAN": 30.88, "LDA": 28.08, "PBE0": 31.26, "ωB97M-V": 31.99, "Hartree–Fock": 36.17, "ZBL": 86.74, "Kr–C": 42.49, "Molière": 50.1}, {"distance_Å": 1.5, "r²SCAN": 15.52, "LDA": 12.82, "PBE0": 15.94, "ωB97M-V": 16.69, "Hartree–Fock": 21.08, "ZBL": 60.48, "Kr–C": 26.66, "Molière": 30.49}, {"distance_Å": 1.6, "r²SCAN": 6.049, "LDA": 3.45, "PBE0": 6.521, "ωB97M-V": 7.301, "Hartree–Fock": 11.83, "ZBL": 42.77, "Kr–C": 16.81, "Molière": 18.64}, {"distance_Å": 1.8, "r²SCAN": -3.103, "LDA": -5.558, "PBE0": -2.573, "ωB97M-V": -1.743, "Hartree–Fock": 2.918, "ZBL": 22.16, "Kr–C": 6.761, "Molière": 7.043}, {"distance_Å": 2.0, "r²SCAN": -5.904, "LDA": -8.273, "PBE0": -5.361, "ωB97M-V": -4.503, "Hartree–Fock": 0.173, "ZBL": 11.92, "Kr–C": 2.754, "Molière": 2.695}], "closest_approach": {"about": "The turning point of a head-on collision with that energy in the centre-of-mass frame, by interpolating each method's energies.", "values": [{"energy_eV": 1, "distance_Å": {"r²SCAN": 1.683, "LDA": 1.638, "PBE0": 1.694, "ωB97M-V": 1.712, "Hartree–Fock": 1.893, "ZBL": 2.877, "Kr–C": 2.228, "Molière": 2.209}, "formulas'_errors_in_%_of_r²SCAN's_distance": {"ZBL": 70.9, "Kr–C": 32.4, "Molière": 31.2}, "of_the_methods_but_Hartree–Fock": {"spread_in_%_of_r²SCAN's_distance": 4.4, "against_ZBL": "all stop the atoms closer together"}}, {"energy_eV": 3, "distance_Å": {"r²SCAN": 1.647, "LDA": 1.607, "PBE0": 1.655, "ωB97M-V": 1.669, "Hartree–Fock": 1.797, "ZBL": 2.476, "Kr–C": 1.981, "Molière": 1.978}, "formulas'_errors_in_%_of_r²SCAN's_distance": {"ZBL": 50.4, "Kr–C": 20.3, "Molière": 20.1}, "of_the_methods_but_Hartree–Fock": {"spread_in_%_of_r²SCAN's_distance": 3.8, "against_ZBL": "all stop the atoms closer together"}}, {"energy_eV": 10, "distance_Å": {"r²SCAN": 1.552, "LDA": 1.525, "PBE0": 1.557, "ωB97M-V": 1.566, "Hartree–Fock": 1.627, "ZBL": 2.059, "Kr–C": 1.714, "Molière": 1.728}, "formulas'_errors_in_%_of_r²SCAN's_distance": {"ZBL": 32.6, "Kr–C": 10.4, "Molière": 11.3}, "of_the_methods_but_Hartree–Fock": {"spread_in_%_of_r²SCAN's_distance": 2.6, "against_ZBL": "all stop the atoms closer together"}}, {"energy_eV": 30, "distance_Å": {"r²SCAN": 1.405, "LDA": 1.39, "PBE0": 1.407, "ωB97M-V": 1.411, "Hartree–Fock": 1.435, "ZBL": 1.706, "Kr–C": 1.475, "Molière": 1.503}, "formulas'_errors_in_%_of_r²SCAN's_distance": {"ZBL": 21.5, "Kr–C": 5.0, "Molière": 7.0}, "of_the_methods_but_Hartree–Fock": {"spread_in_%_of_r²SCAN's_distance": 1.5, "against_ZBL": "all stop the atoms closer together"}}, {"energy_eV": 100, "distance_Å": {"r²SCAN": 1.192, "LDA": 1.186, "PBE0": 1.193, "ωB97M-V": 1.194, "Hartree–Fock": 1.201, "ZBL": 1.362, "Kr–C": 1.22, "Molière": 1.263}, "formulas'_errors_in_%_of_r²SCAN's_distance": {"ZBL": 14.2, "Kr–C": 2.3, "Molière": 5.9}, "of_the_methods_but_Hartree–Fock": {"spread_in_%_of_r²SCAN's_distance": 0.7, "against_ZBL": "all stop the atoms closer together"}}, {"energy_eV": 300, "distance_Å": {"r²SCAN": 0.98, "LDA": 0.978, "PBE0": 0.98, "ωB97M-V": 0.981, "Hartree–Fock": 0.983, "ZBL": 1.087, "Kr–C": 0.996, "Molière": 1.049}, "formulas'_errors_in_%_of_r²SCAN's_distance": {"ZBL": 10.9, "Kr–C": 1.6, "Molière": 7.0}, "of_the_methods_but_Hartree–Fock": {"spread_in_%_of_r²SCAN's_distance": 0.3, "against_ZBL": "all stop the atoms closer together"}}, {"energy_eV": 1000, "distance_Å": {"r²SCAN": 0.759, "LDA": 0.758, "PBE0": 0.759, "ωB97M-V": 0.759, "Hartree–Fock": 0.759, "ZBL": 0.825, "Kr–C": 0.767, "Molière": 0.824}, "formulas'_errors_in_%_of_r²SCAN's_distance": {"ZBL": 8.7, "Kr–C": 1.0, "Molière": 8.6}, "of_the_methods_but_Hartree–Fock": {"spread_in_%_of_r²SCAN's_distance": 0.2, "against_ZBL": "all stop the atoms closer together"}}, {"energy_eV": 3000, "distance_Å": {"r²SCAN": 0.578, "LDA": 0.578, "PBE0": 0.578, "ωB97M-V": 0.578, "Hartree–Fock": 0.578, "ZBL": 0.619, "Kr–C": 0.579, "Molière": 0.63}, "formulas'_errors_in_%_of_r²SCAN's_distance": {"ZBL": 7.0, "Kr–C": 0.1, "Molière": 8.9}, "of_the_methods_but_Hartree–Fock": {"spread_in_%_of_r²SCAN's_distance": 0.1, "against_ZBL": "all stop the atoms closer together"}}]}, "momentum_transfer_cross_section": {"about": "The classical scattering integral of 1 − cos θ over the impact area, at that energy in the centre-of-mass frame, by our own quadrature. A calculated curve counts only where it's positive, so the pair's attraction is left out. The nuclear stopping is the energy that the moving atom loses to one at rest, integrated over the impact area, and so is that area times half its loss in a head-on collision. It's for the elements' mean masses, and leaves out electronic stopping.", "values": [{"energy_eV": 100, "area_Å²": {"r²SCAN": 5.01, "LDA": 4.95, "PBE0": 5.01, "ωB97M-V": 5.02, "Hartree–Fock": 5.08, "ZBL": 6.65, "Kr–C": 5.22, "Molière": 5.54}, "formulas'_errors_in_%_of_r²SCAN's_area": {"ZBL": 32.8, "Kr–C": 4.3, "Molière": 10.6}, "nuclear_stopping": {"Hf on Ir": {"energy_in_the_laboratory_eV": 193, "eV_Å²": {"r²SCAN": 482.0, "ZBL": 640.0}}, "Ir on Hf": {"energy_in_the_laboratory_eV": 208, "eV_Å²": {"r²SCAN": 519.0, "ZBL": 689.0}}}}, {"energy_eV": 300, "area_Å²": {"r²SCAN": 3.47, "LDA": 3.45, "PBE0": 3.47, "ωB97M-V": 3.48, "Hartree–Fock": 3.48, "ZBL": 4.3, "Kr–C": 3.56, "Molière": 3.9}, "formulas'_errors_in_%_of_r²SCAN's_area": {"ZBL": 23.8, "Kr–C": 2.6, "Molière": 12.3}, "nuclear_stopping": {"Hf on Ir": {"energy_in_the_laboratory_eV": 579, "eV_Å²": {"r²SCAN": 1000.0, "ZBL": 1240.0}}, "Ir on Hf": {"energy_in_the_laboratory_eV": 623, "eV_Å²": {"r²SCAN": 1080.0, "ZBL": 1340.0}}}}, {"energy_eV": 1000, "area_Å²": {"r²SCAN": 2.13, "LDA": 2.13, "PBE0": 2.13, "ωB97M-V": 2.13, "Hartree–Fock": 2.13, "ZBL": 2.54, "Kr–C": 2.18, "Molière": 2.48}, "formulas'_errors_in_%_of_r²SCAN's_area": {"ZBL": 18.9, "Kr–C": 2.1, "Molière": 16.3}, "nuclear_stopping": {"Hf on Ir": {"energy_in_the_laboratory_eV": 1929, "eV_Å²": {"r²SCAN": 2050.0, "ZBL": 2440.0}}, "Ir on Hf": {"energy_in_the_laboratory_eV": 2077, "eV_Å²": {"r²SCAN": 2210.0, "ZBL": 2630.0}}}}, {"energy_eV": 3000, "area_Å²": {"r²SCAN": 1.27, "LDA": 1.27, "PBE0": 1.27, "ωB97M-V": 1.27, "Hartree–Fock": 1.27, "ZBL": 1.47, "Kr–C": 1.28, "Molière": 1.51}, "formulas'_errors_in_%_of_r²SCAN's_area": {"ZBL": 15.8, "Kr–C": 1.0, "Molière": 18.8}, "nuclear_stopping": {"Hf on Ir": {"energy_in_the_laboratory_eV": 5786, "eV_Å²": {"r²SCAN": 3670.0, "ZBL": 4250.0}}, "Ir on Hf": {"energy_in_the_laboratory_eV": 6231, "eV_Å²": {"r²SCAN": 3950.0, "ZBL": 4580.0}}}}]}, "electronic_states": {"about": "In r²SCAN. The screening is the energy as a share of the bare nuclei's repulsion. The spin is the excess of electrons with one spin over those with the other, or 2S. Where S² is well over S(S + 1), the determinant mixes several spin states, and its spin needn't be the true ground state's. Other methods' spins are given where their lowest configuration's differs. A dipole is positive if the second atom's end is. The next configuration's energy is over the lowest's, and is given only where one that was run lies within 1 eV. It has to differ in its numbers of σ, π, δ or φ electrons, or of doubly filled orbitals.", "values": [{"distance_Å": 0.45, "screening": 0.0413, "electrons": "49 σ, 64 π, 28 δ, 8 φ", "spin": 1, "S²": 0.75, "highest_filled_level_eV": -3.47, "dipole_D": -1.51, "next_configuration_eV": 0.59, "starts_tried": 16}, {"distance_Å": 0.5, "screening": 0.0323, "electrons": "49 σ, 64 π, 28 δ, 8 φ", "spin": 1, "S²": 0.75, "highest_filled_level_eV": -3.58, "dipole_D": -1.82, "next_configuration_eV": 0.11, "starts_tried": 24}, {"distance_Å": 0.6, "screening": 0.0196, "electrons": "51 σ, 62 π, 28 δ, 8 φ", "spin": 1, "S²": 1.76, "highest_filled_level_eV": -3.1, "dipole_D": -2.04, "spin_in_other_methods": {"LDA": 3, "PBE0": 3, "ωB97M-V": 3, "Hartree–Fock": 3}, "next_configuration_eV": 0.75, "starts_tried": 18}, {"distance_Å": 0.7, "screening": 0.0123, "electrons": "51 σ, 62 π, 28 δ, 8 φ", "spin": 3, "S²": 3.75, "highest_filled_level_eV": -3.21, "dipole_D": -5.28, "next_configuration_eV": 0.8, "starts_tried": 18}, {"distance_Å": 0.8, "screening": 0.00795, "electrons": "51 σ, 62 π, 28 δ, 8 φ", "spin": 3, "S²": 3.75, "highest_filled_level_eV": -3.49, "dipole_D": -4.09, "next_configuration_eV": 0.65, "starts_tried": 19}, {"distance_Å": 0.9, "screening": 0.00517, "electrons": "51 σ, 62 π, 28 δ, 8 φ", "spin": 3, "S²": 3.75, "highest_filled_level_eV": -3.49, "dipole_D": -3.71, "spin_in_other_methods": {"LDA": 1, "PBE0": 1, "ωB97M-V": 1}, "next_configuration_eV": 0.15, "starts_tried": 19}, {"distance_Å": 1.0, "screening": 0.00339, "electrons": "52 σ, 61 π, 28 δ, 8 φ", "spin": 1, "S²": 0.86, "highest_filled_level_eV": -3.54, "dipole_D": -3.53, "spin_in_other_methods": {"Hartree–Fock": 3}, "next_configuration_eV": 0.13, "starts_tried": 18}, {"distance_Å": 1.1, "screening": 0.00222, "electrons": "52 σ, 61 π, 28 δ, 8 φ", "spin": 1, "S²": 0.81, "highest_filled_level_eV": -3.42, "dipole_D": -3.58, "spin_in_other_methods": {"Hartree–Fock": 3}, "next_configuration_eV": 0.28, "starts_tried": 18}, {"distance_Å": 1.2, "screening": 0.00144, "electrons": "52 σ, 61 π, 28 δ, 8 φ", "spin": 1, "S²": 0.79, "highest_filled_level_eV": -3.28, "dipole_D": -3.47, "next_configuration_eV": 0.04, "starts_tried": 51}, {"distance_Å": 1.3, "screening": 0.000907, "electrons": "53 σ, 60 π, 28 δ, 8 φ", "spin": 1, "S²": 0.75, "highest_filled_level_eV": -3.45, "dipole_D": -1.41, "next_configuration_eV": 0.22, "starts_tried": 50}, {"distance_Å": 1.4, "screening": 0.000542, "electrons": "53 σ, 60 π, 28 δ, 8 φ", "spin": 1, "S²": 0.75, "highest_filled_level_eV": -3.5, "dipole_D": -1.39, "next_configuration_eV": 0.49, "starts_tried": 42}, {"distance_Å": 1.5, "screening": 0.000292, "electrons": "53 σ, 60 π, 28 δ, 8 φ", "spin": 1, "S²": 0.76, "highest_filled_level_eV": -3.55, "dipole_D": -1.36, "next_configuration_eV": 0.77, "starts_tried": 42}, {"distance_Å": 1.6, "screening": 0.000121, "electrons": "53 σ, 60 π, 28 δ, 8 φ", "spin": 1, "S²": 0.76, "highest_filled_level_eV": -3.62, "dipole_D": -1.45, "starts_tried": 43}, {"distance_Å": 1.8, "screening": -7e-05, "electrons": "53 σ, 60 π, 28 δ, 8 φ", "spin": 1, "S²": 0.76, "highest_filled_level_eV": -3.82, "dipole_D": -1.91, "starts_tried": 36}, {"distance_Å": 2.0, "screening": -0.000148, "electrons": "53 σ, 60 π, 28 δ, 8 φ", "spin": 1, "S²": 0.77, "highest_filled_level_eV": -4.06, "dipole_D": -2.5, "starts_tried": 37}]}, "convergence_with_the_basis": [{"distance_Å": 0.6, "r²SCAN_eV": {"double_zeta": 2627.6, "triple_zeta": 2602.8, "quadruple_zeta": 2597.1}, "triple_over_quadruple_in_%": 0.2}, {"distance_Å": 1.0, "r²SCAN_eV": {"double_zeta": 276.7, "triple_zeta": 270.6, "quadruple_zeta": 267.6}, "triple_over_quadruple_in_%": 1.1}, {"distance_Å": 1.4, "r²SCAN_eV": {"double_zeta": 31.77, "triple_zeta": 30.88, "quadruple_zeta": 30.39}, "triple_over_quadruple_in_%": 1.6}, {"distance_Å": 1.6, "r²SCAN_eV": {"double_zeta": 6.357, "triple_zeta": 6.049, "quadruple_zeta": 5.847}, "triple_over_quadruple_in_%": 3.5}], "against_VASP": {"about": "How close VASP's PAW files can come. These are other runs than those above: r²SCAN without spin and with Fermi smearing of 0.3 eV, for the pair and its atoms, so that both codes treat spin and occupations alike. The values are free energies. VASP had its PBE-made files, a cubic box of 11 Å and the stated cutoff. Its error is against PySCF with all electrons, and includes those of its frozen cores, its overlapping spheres, its cutoff and its box, and that of PySCF's basis. The box's reached 3.5% in tests with Cs, at 3 eV. VASP's error is given as a percentage only where the all-electron repulsion is over 3 eV. A null is a run that didn't converge or finish, as VASP's may not where its spheres overlap far.", "values": [{"distance_Å": 1.2, "all_electrons_eV": 94.5, "VASP_eV": {"Hf and Ir at 400 eV": 10.66, "Hf_pv and Ir at 400 eV": 53.26, "Hf_sv_GW and Ir_sv_GW at 900 eV": 107.8}, "error_in_%": {"Hf and Ir at 400 eV": -88.7, "Hf_pv and Ir at 400 eV": -43.6, "Hf_sv_GW and Ir_sv_GW at 900 eV": 14.1}}, {"distance_Å": 1.3, "all_electrons_eV": 54.47, "VASP_eV": {"Hf and Ir at 400 eV": 2.956, "Hf_pv and Ir at 400 eV": 32.68, "Hf_sv_GW and Ir_sv_GW at 900 eV": 63.75}, "error_in_%": {"Hf and Ir at 400 eV": -94.6, "Hf_pv and Ir at 400 eV": -40.0, "Hf_sv_GW and Ir_sv_GW at 900 eV": 17.0}}, {"distance_Å": 1.4, "all_electrons_eV": 29.74, "VASP_eV": {"Hf and Ir at 400 eV": -1.822, "Hf_pv and Ir at 400 eV": 18.85, "Hf_sv_GW and Ir_sv_GW at 900 eV": 35.21}, "error_in_%": {"Hf and Ir at 400 eV": -106.1, "Hf_pv and Ir at 400 eV": -36.6, "Hf_sv_GW and Ir_sv_GW at 900 eV": 18.4}}, {"distance_Å": 1.5, "all_electrons_eV": 14.42, "VASP_eV": {"Hf and Ir at 400 eV": -4.772, "Hf_pv and Ir at 400 eV": 9.197, "Hf_sv_GW and Ir_sv_GW at 900 eV": 17.31}, "error_in_%": {"Hf and Ir at 400 eV": -133.1, "Hf_pv and Ir at 400 eV": -36.2, "Hf_sv_GW and Ir_sv_GW at 900 eV": 20.0}}, {"distance_Å": 1.6, "all_electrons_eV": 4.988, "VASP_eV": {"Hf and Ir at 400 eV": -6.464, "Hf_pv and Ir at 400 eV": 2.58, "Hf_sv_GW and Ir_sv_GW at 900 eV": 6.371}, "error_in_%": {"Hf and Ir at 400 eV": -229.6, "Hf_pv and Ir at 400 eV": -48.3, "Hf_sv_GW and Ir_sv_GW at 900 eV": 27.7}}, {"distance_Å": 1.8, "all_electrons_eV": -4.137, "VASP_eV": {"Hf and Ir at 400 eV": -7.946, "Hf_pv and Ir at 400 eV": -4.6, "Hf_sv_GW and Ir_sv_GW at 900 eV": -3.939}}, {"distance_Å": 2.0, "all_electrons_eV": -6.941, "VASP_eV": {"Hf and Ir at 400 eV": -8.115, "Hf_pv and Ir at 400 eV": -7.031, "Hf_sv_GW and Ir_sv_GW at 900 eV": -6.974}}, {"distance_Å": 2.2, "all_electrons_eV": -7.141, "VASP_eV": {"Hf and Ir at 400 eV": -7.452, "Hf_pv and Ir at 400 eV": -7.147, "Hf_sv_GW and Ir_sv_GW at 900 eV": -7.169}}, {"distance_Å": 2.4, "all_electrons_eV": -6.367, "VASP_eV": {"Hf and Ir at 400 eV": -6.395, "Hf_pv and Ir at 400 eV": -6.348, "Hf_sv_GW and Ir_sv_GW at 900 eV": -6.359}}]}, "notes_on_the_results": {"doubts": ["It has no MP2 or CCSD(T), since these atoms' levels have no common gap under which to freeze their cores and leave few enough electrons."]}, "run_times": ["a free atom's levels in PySCF, in r²SCAN and then Hartree–Fock, to choose its frozen core, 2 runs (1 atoms): 10 to 20 s each on 16 vCPUs (AMD EPYC).", "all-electron runs of a free atom in PySCF: a search of its configurations in r²SCAN, and then LDA, PBE0, ωB97M-V, Hartree–Fock, 2 runs (1 atoms): 307 to 513 s each on 16 vCPUs (AMD EPYC).", "all-electron runs of the pair at each distance in PySCF: a search of its configurations in r²SCAN, and then LDA, PBE0, ωB97M-V, Hartree–Fock (2 atoms): 13,821 s on 32 vCPUs (AMD EPYC).", "a search of the pair's configurations, in all-electron Hartree–Fock in PySCF (2 atoms): 5,826 s on 32 vCPUs (AMD EPYC).", "all-electron runs of a free atom in PySCF, from each high-spin filling of its s and d orbitals: r²SCAN, LDA, PBE0, ωB97M-V, Hartree–Fock, 2 runs (1 atoms): 257 to 792 s each on 16 vCPUs (Intel Xeon).", "all-electron r²SCAN single points without spin in PySCF, of the pair and its atoms (2 atoms): 987 s on 16 vCPUs (Intel Xeon)."]}